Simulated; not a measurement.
{"title": "Ag dissolved in HfB₂", "series": ["Ag in conducting borides, oxides and phosphides, between the sites", "Ag in conducting borides, oxides and phosphides, on a metal's site", "Ag in conducting borides, oxides and phosphides, on a non-metal's site", "Guests in HfB₂, between the sites", "Guests in HfB₂, on the B site", "Guests in HfB₂, on the Hf site"], "method": "Plane-wave PAW DFT in our DFT code, in a neutral periodic cell of the ideal crystal, of fixed size, at 0 K, with no zero-point energy or spin–orbit coupling. The learned potential PET-OMat-S 1.0 proposed starting structures, and gives none of the values. r²SCAN relaxed them with quicker settings: a 2×2×2 k-mesh, a smearing of 0.2 eV, coarser grids, larger cores for a host's late metals, and plane waves that fade out around 390 eV. r²SCAN's energies are single points at those structures, on a 5×5×5 mesh (interpolated from a coarser one) with that cutoff at 450 eV and a search for lower electronic and magnetic states, and are extrapolated from a smearing of 0.1 eV to none. PBEsol, RPBE and optB86b-vdW gave single points on the coarse mesh, with spin only where r²SCAN has moments and with those structures stretched to each one's own lattice, and take r²SCAN's correction for the mesh.", "definitions": "A solution energy is that of putting one guest atom in the crystal, and is positive where that costs energy. The guest comes from face-centred cubic Ag. A removed host atom goes to a reservoir at either of two limits. Each is where the host meets that pure element (hexagonal close-packed Hf; α-rhombohedral B) or, if that comes first, where the other element's vacancies cost nothing. Each method has its own limits, which are named as in r²SCAN. These are outer bounds, which ignore antisites, the host's other compounds and any that the guest would form. A relaxation volume is by how much the defect would swell the crystal at a fixed shape (which the bulk modulus also assumes), from the cell's pressure. The strain energy is roughly what that swelling would take off the solution energy, and hasn't been taken off. A route's highest saddle includes the making of any vacancy, and so is its activation energy in equilibrium, along its easiest direction. Routes and sites that aren't listed aren't compared, and may be lower.", "known_errors": "These solution energies haven't been checked against measurements. Interstitials' barriers in compounds haven't been checked against measurements. In compounds, activation energies were on average 51% off the measured ones, and 9 of 10 were too high. That misses our mark for the values. In tests, a final mesh 1.6 times as dense moved 9 solution energies by 0.03 eV on average (0.9% of their size, and 0.06 eV at most). Cells of twice the size moved 15 solution energies by 0.05 eV on average (1.4% of their size, and 0.19 eV at most). VASP in our DFT code's place moved 9 solution energies by 0.01 eV on average (0.3% of their size, and 0.03 eV at most).", "doubts": ["Some of these results are doubtful; see the notes after them."], "host": {"name": "HfB₂", "structure": "AlB₂ type", "space_group": "P6/mmm (191)", "r²SCAN lattice constants, Å": [3.137, 3.137, 3.479], "r²SCAN bulk modulus, GPa": 258, "supercell": "192 sites, at least 12.55 Å from their images", "formation energy, eV per atom": {"r²SCAN": -1.07, "PBEsol": -1.08, "RPBE": -0.98, "optB86b-vdW": -1.04}, "r²SCAN mean Bader charges, e": {"Hf": 1.69, "B": -0.85}, "r²SCAN chemical potentials, in eV from the pure elements'": {"Hf-rich": {"Hf": 0.0, "B": -1.6}, "B-rich": {"Hf": -3.21, "B": 0.0}}}, "sites": {"on the Hf site": {"solution energy, eV": {"against pure Hf": {"r²SCAN": 6.08, "PBEsol": 6.02, "RPBE": 5.71, "optB86b-vdW": 5.88}, "Hf-rich": {"r²SCAN": 6.08, "PBEsol": 6.02, "RPBE": 5.71, "optB86b-vdW": 5.88}, "B-rich": {"r²SCAN": 2.87, "PBEsol": 2.78, "RPBE": 2.78, "optB86b-vdW": 2.76}}, "agreement": "r²SCAN, PBEsol, RPBE and optB86b-vdW put its value against pure Hf from 5.71 to 6.08 eV, a spread of 6% of r²SCAN's value.", "in r²SCAN": {"guest's nearest atoms' distances, Å": {"B": [2.53, 2.53, 2.53, 2.54, 2.54, 2.54, 2.55, 2.55, 2.55, 2.55, 2.56, 2.56], "Hf": [3.1, 3.1, 3.11, 3.12, 3.13, 3.13]}, "guest's Bader charge, e": 0.3, "guest's Bader volume, Å³": 13.4, "guest's moment, μB": 0.0, "relaxation volume, Å³": 2.2, "those distances in the perfect crystal, Å": {"B": [2.51, 2.51, 2.51, 2.51, 2.51, 2.51, 2.51, 2.51, 2.51, 2.51, 2.51, 2.51], "Hf": [3.14, 3.14, 3.14, 3.14, 3.14, 3.14]}, "guest's distance from the site, Å": 0.02, "largest move of a host atom, Å": 0.04, "strain energy of the fixed cell, eV": 0.0, "atoms around the guest (x y z from it, Å)": "B -1.56 -0.90 1.78; B -1.56 -0.90 -1.78; B 0.02 -1.81 1.78; B -1.56 0.92 1.77; B 0.02 -1.81 -1.78; B -1.56 0.92 -1.78; B 1.59 -0.90 1.77; B 0.02 1.83 1.77; B 1.59 -0.90 -1.78; B 0.02 1.83 -1.78; B 1.59 0.92 1.77; B 1.59 0.92 -1.78; Hf -1.54 -2.69 0.00; Hf -3.10 0.01 0.00; Hf 1.58 -2.69 0.00; Hf -1.54 2.71 0.00; Hf 3.13 0.01 0.00; Hf 1.57 2.71 0.00"}}, "on the B site": {"solution energy, eV": {"against pure B": {"r²SCAN": 6.03, "PBEsol": 5.86, "RPBE": 5.86, "optB86b-vdW": 5.88}, "Hf-rich": {"r²SCAN": 4.43, "PBEsol": 4.25, "RPBE": 4.39, "optB86b-vdW": 4.32}, "B-rich": {"r²SCAN": 6.03, "PBEsol": 5.86, "RPBE": 5.86, "optB86b-vdW": 5.88}}, "agreement": "r²SCAN, PBEsol, RPBE and optB86b-vdW put its value against pure B from 5.86 to 6.03 eV, a spread of 3% of r²SCAN's value.", "in r²SCAN": {"guest's nearest atoms' distances, Å": {"B": [2.05, 2.05, 2.05], "Hf": [2.62, 2.62, 2.62, 2.62, 2.62, 2.62]}, "guest's Bader charge, e": -1.15, "guest's Bader volume, Å³": 15.3, "guest's moment, μB": 0.0, "relaxation volume, Å³": 16.9, "those distances in the perfect crystal, Å": {"B": [1.81, 1.81, 1.81]}, "guest's distance from the site, Å": 0.0, "largest move of a host atom, Å": 0.24, "strain energy of the fixed cell, eV": 0.12, "atoms around the guest (x y z from it, Å)": "B -1.77 -1.02 0.00; B 0.00 2.05 0.00; B 1.77 -1.02 0.00; Hf 1.63 0.94 1.81; Hf 1.63 0.94 -1.81; Hf -1.63 0.94 1.81; Hf 0.00 -1.89 1.81; Hf -1.63 0.94 -1.81; Hf 0.00 -1.89 -1.81; B 1.58 2.77 0.00; B 3.18 -0.02 0.00; B -3.19 -0.02 0.00; B -1.61 -2.75 0.00; B -1.58 2.77 0.00; B 1.61 -2.75 0.00; B 0.00 0.00 3.47; B 0.00 0.00 -3.47"}}, "added, as an interstitial": {"solution energy, eV": {"r²SCAN": 10.81, "PBEsol": 10.62, "RPBE": 10.36, "optB86b-vdW": 10.46}, "agreement": "r²SCAN, PBEsol, RPBE and optB86b-vdW put it from 10.36 to 10.81 eV, a spread of 4% of r²SCAN's value.", "in r²SCAN": {"form": "The guest is on a site of B, 0.05 Å from its centre. Empty or shared site: B (1.8 Å from the guest). An atom of B (2.1 Å from the guest) lies off the sites, 1.43 Å from an atom of B. An atom of B (2.1 Å from the guest) lies off the sites, 1.43 Å from an atom of B.", "guest's nearest atoms' distances, Å": {"B": [2.06, 2.06, 2.09, 2.09], "Hf": [2.64, 2.64, 2.66, 2.66, 2.66, 2.66]}, "guest's moment, μB": 0.0, "relaxation volume, Å³": 29.2, "atoms around the guest (x y z from it, Å)": "B -1.77 -1.05 0.00; B 1.77 -1.05 0.00; B -0.71 1.96 0.00; B 0.72 1.96 0.00; Hf 0.00 -1.92 1.81; Hf 0.00 -1.92 -1.81; Hf 1.71 0.87 -1.84; Hf 1.71 0.87 1.84; Hf -1.71 0.87 1.84; Hf -1.71 0.87 -1.84; B 1.60 -2.78 0.00; B -1.61 -2.78 0.00; B 3.22 -0.07 0.00; B -3.22 -0.07 0.00; B -1.96 2.79 0.00; B 1.96 2.79 0.00; B 0.00 -0.05 3.46; B 0.00 -0.05 -3.46", "strain energy of the fixed cell, eV": 0.36}}}, "compared": {"Hf-rich": {"lowest of these sites": {"r²SCAN": "B site", "PBEsol": "B site", "RPBE": "B site", "optB86b-vdW": "B site"}, "each route's highest saddle over the guest on its lowest site, eV": {"as an interstitial": {"r²SCAN": 10.37, "PBEsol": 10.2, "RPBE": 9.95, "optB86b-vdW": 10.04}, "by Hf vacancies": {"r²SCAN": 11.41, "PBEsol": 12.1, "RPBE": 10.55, "optB86b-vdW": 11.37}}, "lowest of these routes": {"r²SCAN": "as an interstitial", "PBEsol": "as an interstitial", "RPBE": "as an interstitial", "optB86b-vdW": "as an interstitial"}}, "B-rich": {"lowest of these sites": {"r²SCAN": "Hf site", "PBEsol": "Hf site", "RPBE": "Hf site", "optB86b-vdW": "Hf site"}, "each route's highest saddle over the guest on its lowest site, eV": {"as an interstitial": {"r²SCAN": 11.92, "PBEsol": 11.67, "RPBE": 11.57, "optB86b-vdW": 11.6}, "by Hf vacancies": {"r²SCAN": 6.55, "PBEsol": 7.09, "RPBE": 6.3, "optB86b-vdW": 6.68}}, "lowest of these routes": {"r²SCAN": "by Hf vacancies", "PBEsol": "by Hf vacancies", "RPBE": "by Hf vacancies", "optB86b-vdW": "by Hf vacancies"}}}, "notes_on_the_results": {"doubts": ["In r²SCAN the guest and a vacancy on the Hf sites still repel by 0.41 eV when 5.43 Å apart. If that comes from the cell's size, that site's solution, binding and activation energies are off by up to as much.", "The route as an interstitial has doubts, which its own record lists.", "The route by Hf vacancies has doubts, which its own record lists."]}, "run_times": ["r²SCAN relaxation of the perfect supercell, in our DFT code (192 atoms): 156 s on 16 vCPUs (AMD EPYC).", "r²SCAN single points at the full cutoff, on the fine mesh with a search for lower electronic states, and on the coarse mesh, in our DFT code, 3 runs (192 atoms): 887 to 2,390 s each on 32 vCPUs (AMD EPYC, Intel Xeon).", "single points in PBEsol, RPBE, optB86b-vdW, in our DFT code, 3 runs (192 atoms): 279 to 1,430 s each on 8 vCPUs (AMD EPYC, Intel Xeon).", "relaxations of a reference crystal or molecule in each functional, in our DFT code, 8 runs (1 to 36 atoms): 9 to 37 s each on 8 vCPUs (AMD EPYC, Intel Xeon).", "a search for single sites' forms with the learned potential PET-OMat-S 1.0, which only proposes structures, 2 runs (192 atoms): 131 to 139 s each on 4 vCPUs (AMD EPYC).", "r²SCAN relaxations of one site, in our DFT code, 2 runs (192 atoms): 140 to 188 s each on 8 vCPUs (AMD EPYC).", "a search for forms and paths with the learned potential PET-OMat-S 1.0, which only proposes structures (193 atoms): 3,214 s on 8 vCPUs (Intel Xeon).", "a stretch of the search for the lowest path, which is many r²SCAN relaxations and elastic bands, in our DFT code, 4 runs (193 atoms): 2,861 to 7,835 s each on 16 vCPUs (Intel Xeon).", "a stretch of the search for the lowest path, which is many r²SCAN relaxations and elastic bands, in our DFT code, 2 runs (193 atoms): 1,328 to 1,764 s each on one H100.", "a search for forms and paths with the learned potential PET-MAD-S 1.6, which only proposes structures (193 atoms): 8,453 s on 8 vCPUs (AMD EPYC).", "r²SCAN single points at the full cutoff, on the fine mesh with a search for lower electronic states, and on the coarse mesh, in our DFT code, 4 runs (193 atoms): 49 to 51 s each on one H100.", "single points in PBEsol, RPBE, optB86b-vdW, in our DFT code (193 atoms): 32 s on one H100.", "single points in HSE06, in our DFT code (193 atoms): 97 s on one H100."]}